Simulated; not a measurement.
{"formula": "LaCoF5", "space_group": "C2/c", "property": "band gap and magnetic moments under pressure", "method": {"name": "r²SCAN+U (U = 2.3 eV on Co), from cells of slightly less and more volume with the shape and atoms relaxed, at 0 K", "program": "dft", "known_error": "In our tests of r²SCAN on nine mostly stiff crystals without moments, the gap's dE/d ln V was on average 1.0 eV from the measured one and its dE/dP 7 meV per GPa, though a soft crystal's error per GPa can be many times that, and those tests say nothing of a magnet's slopes."}, "notes": ["The remaining notes are on the crystal's structure and ground state.", "In our tests on five chlorides and bromides, the gap in r²SCAN with a U was up to 1.5 eV too narrow. We have tested no fluoride, whose gap may be several eV too narrow.", "r²SCAN+U can choose the wrong magnetic order, or give one to a crystal that really has none."], "caution": "Some of these results are doubtful; see the notes after them.", "values": {"gap_slope_with_pressure_meV_per_GPa": -12.0, "gap_slope_with_log_volume_eV": 0.95, "least_direct_gap_slope_with_log_volume_eV": 0.94, "log_moment_slope_with_log_volume": 0.02, "hydrostatic_bulk_modulus_GPa": 79.4}, "structure": {"cell": {"a": 9.355, "b": 6.788, "c": 7.965, "beta": 114.84}, "sites": [["La", "4e", 0, 0.444, 0.25], ["Co", "4a", 0, 0, 0], ["F", "4e", 0, 0.0894, 0.25], ["F", "8f", 0.01, 0.3043, 0.9695], ["F", "8f", 0.2322, 0.0222, 0.6201]], "relaxed_in": "r²SCAN+U (U = 2.3 eV on Co)", "starting_structure": "a calculated one from the Alexandria database"}, "ground_state": {"method": "r²SCAN+U", "program": "dft", "energy_above_hull_meV_per_atom": 106, "band_gap_eV": 3.97, "magnetic_order": "antiferromagnetic"}, "notes_on_the_results": {"notes": ["With 2% less and more volume (steps of 0.02 in ln V), and the shape and atoms relaxed, in the same magnetic order, the pressure changes by +1.59 and −1.59 GPa, which is a bulk modulus of 79.4 GPa. Each 1% of volume changes a by 0.26%, b by 0.41% and c by 0.34%, and the angles too.", "The r²SCAN+U gap changes by −18 meV when squeezed and by +20 meV when stretched, so dE/d ln V is 0.95 eV and dE/dP is −12.0 meV per GPa.", "The least direct gap changes by −18 meV when squeezed and by +19 meV when stretched, so its dE/d ln V is 0.94 eV and its dE/dP is −11.8 meV per GPa.", "The integral of the spin density's size, which is 0.43 μB per atom, changes by −0.04% when squeezed and by +0.04% when stretched, so d ln m/d ln V is 0.02.", "A slope of under 1 eV in the volume is within the method's error, so even its sign is unsure."]}, "run_times": {"this_property": ["r²SCAN+U relaxation in a fixed cell, 9 runs (14 atoms, 192 k-points, spin-polarised): from 63 s (3 steps) to 1.8 min (5 steps) on 16 vCPUs (AMD EPYC), summing to 12 min.", "r²SCAN+U single point with band energies, 3 runs (14 atoms, 192 k-points, spin-polarised): from 32 s (bands at 82 k-points) to 50 s (bands at 94 k-points) on 16 vCPUs (AMD EPYC), summing to 2.0 min.", "Together these used 3.8 vCPU-hours."]}}